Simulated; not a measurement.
{"formula": "Rb3BiO3", "space_group": "P2_13", "property": "infrared spectrum", "method": {"name": "r²SCAN, from the harmonic vibrations at Γ and the Born charges", "program": "dft", "known_error": "In our tests of r²SCAN on 200 measured infrared and Raman lines of 41 crystals, half of the frequencies were within 1.6% and nine in ten within 7%, soft ones worst, but no intensity was compared with a measurement."}, "notes": ["By symmetry, the optical modes are 7A + 7E, seen in Raman spectra alone; and 20T, seen in both Raman and infrared spectra.", "Only a few kinds of bond are examined in naming a mode's motion, so it may also stretch others.", "The lines are at their harmonic, transverse frequencies. Stability away from Γ wasn't calculated. Intensities are areas, averaged over directions and for a mole of the formula as it's written. A relative one has the largest as 100, and is null where symmetry forbids the line. Only the main shares of the kinetic energy are given.", "The values leave out spin–orbit coupling."], "caution": "The crystal's structure or ground state is in some doubt; see the notes after the results.", "structure": {"cell": {"a": 8.784}, "sites": [["Rb", "4a", 0.0238, 0.0238, 0.0238], ["Rb", "4a", 0.2856, 0.2856, 0.2856], ["Rb", "4a", 0.7906, 0.7906, 0.7906], ["Bi", "4a", 0.5161, 0.5161, 0.5161], ["O", "12b", 0.0042, 0.214, 0.4405]], "relaxed_in": "r²SCAN", "starting_structure": "a calculated one from the Materials Project"}, "values": {"infrared_active_lines": 20, "strongest_line_cm-1": 529, "its_intensity_km_per_mol": 996, "total_intensity_km_per_mol": 2274, "highest_polar_longitudinal_frequency_cm-1": 609, "lines": [{"frequency_cm-1": 39, "symmetry": "E", "relative_intensity": null, "raman_active": true, "kinetic_energy": "Bi 50%, Rb 41%"}, {"frequency_cm-1": 46, "symmetry": "T", "relative_intensity": 0, "raman_active": true, "kinetic_energy": "Bi 49%, Rb 40%"}, {"frequency_cm-1": 50, "symmetry": "A", "relative_intensity": null, "raman_active": true, "kinetic_energy": "Rb 62%, Bi 31%"}, {"frequency_cm-1": 51, "symmetry": "T", "relative_intensity": 0, "raman_active": true, "kinetic_energy": "Bi 50%, Rb 43%"}, {"frequency_cm-1": 64, "symmetry": "E", "relative_intensity": null, "raman_active": true, "kinetic_energy": "Rb 69%, Bi 21%"}, {"frequency_cm-1": 64, "symmetry": "A", "relative_intensity": null, "raman_active": true, "kinetic_energy": "Rb 68%, Bi 27%"}, {"frequency_cm-1": 64, "symmetry": "T", "relative_intensity": 0, "raman_active": true, "kinetic_energy": "Rb 76%, Bi 15%"}, {"frequency_cm-1": 67, "symmetry": "T", "relative_intensity": 1, "raman_active": true, "kinetic_energy": "Rb 86%"}, {"frequency_cm-1": 75, "symmetry": "T", "relative_intensity": 0, "raman_active": true, "kinetic_energy": "Rb 92%"}, {"frequency_cm-1": 77, "symmetry": "E", "relative_intensity": null, "raman_active": true, "kinetic_energy": "Rb 93%"}, {"frequency_cm-1": 86, "symmetry": "A", "relative_intensity": null, "raman_active": true, "kinetic_energy": "Rb 90%"}, {"frequency_cm-1": 86, "symmetry": "T", "relative_intensity": 4, "raman_active": true, "kinetic_energy": "Rb 94%"}, {"frequency_cm-1": 86, "symmetry": "T", "relative_intensity": 0, "raman_active": true, "kinetic_energy": "Rb 62%, Bi 31%"}, {"frequency_cm-1": 97, "symmetry": "T", "relative_intensity": 0, "raman_active": true, "kinetic_energy": "Rb 89%"}, {"frequency_cm-1": 99, "symmetry": "T", "relative_intensity": 7, "raman_active": true, "kinetic_energy": "Rb 71%, Bi 26%"}, {"frequency_cm-1": 111, "symmetry": "T", "relative_intensity": 4, "raman_active": true, "kinetic_energy": "Rb 89%"}, {"frequency_cm-1": 112, "symmetry": "A", "relative_intensity": null, "raman_active": true, "kinetic_energy": "Rb 76%, Bi 17%"}, {"frequency_cm-1": 114, "symmetry": "E", "relative_intensity": null, "raman_active": true, "kinetic_energy": "Rb 82%"}, {"frequency_cm-1": 117, "symmetry": "T", "relative_intensity": 0, "raman_active": true, "kinetic_energy": "Rb 76%"}, {"frequency_cm-1": 145, "symmetry": "T", "relative_intensity": 21, "raman_active": true, "kinetic_energy": "O 86%", "motion": "turns BiO₃ groups"}, {"frequency_cm-1": 148, "symmetry": "E", "relative_intensity": null, "raman_active": true, "kinetic_energy": "O 86%", "motion": "turns BiO₃ groups"}, {"frequency_cm-1": 155, "symmetry": "T", "relative_intensity": 3, "raman_active": true, "kinetic_energy": "O 88%", "motion": "turns BiO₃ groups"}, {"frequency_cm-1": 160, "symmetry": "A", "relative_intensity": null, "raman_active": true, "kinetic_energy": "O 94%", "motion": "turns BiO₃ groups"}, {"frequency_cm-1": 163, "symmetry": "T", "relative_intensity": 2, "raman_active": true, "kinetic_energy": "O 89%", "motion": "turns BiO₃ groups"}, {"frequency_cm-1": 253, "symmetry": "E", "relative_intensity": null, "raman_active": true, "kinetic_energy": "O 96%", "motion": "bends BiO₃ groups"}, {"frequency_cm-1": 254, "symmetry": "T", "relative_intensity": 27, "raman_active": true, "kinetic_energy": "O 96%", "motion": "bends BiO₃ groups"}, {"frequency_cm-1": 266, "symmetry": "A", "relative_intensity": null, "raman_active": true, "kinetic_energy": "O 89%", "motion": "bends BiO₃ groups"}, {"frequency_cm-1": 289, "symmetry": "T", "relative_intensity": 12, "raman_active": true, "kinetic_energy": "O 93%", "motion": "bends BiO₃ groups"}, {"frequency_cm-1": 291, "symmetry": "T", "relative_intensity": 0, "raman_active": true, "kinetic_energy": "O 97%", "motion": "bends BiO₃ groups"}, {"frequency_cm-1": 519, "symmetry": "E", "relative_intensity": null, "raman_active": true, "kinetic_energy": "O 92%", "motion": "stretches Bi–O antisymmetrically"}, {"frequency_cm-1": 529, "symmetry": "T", "relative_intensity": 100, "raman_active": true, "kinetic_energy": "O 92%", "motion": "stretches Bi–O antisymmetrically"}, {"frequency_cm-1": 542, "symmetry": "T", "relative_intensity": 30, "raman_active": true, "kinetic_energy": "O 93%", "motion": "stretches Bi–O antisymmetrically"}, {"frequency_cm-1": 594, "symmetry": "A", "relative_intensity": null, "raman_active": true, "kinetic_energy": "O 95%", "motion": "stretches Bi–O symmetrically"}, {"frequency_cm-1": 600, "symmetry": "T", "relative_intensity": 13, "raman_active": true, "kinetic_energy": "O 95%", "motion": "stretches Bi–O symmetrically"}]}, "ground_state": {"method": "r²SCAN", "program": "dft", "energy_above_hull_meV_per_atom": 0, "magnetic_order": "none"}, "notes_on_the_results": {"notes": ["The Born charges, as means over directions and each element's atoms, are 1.20 for Rb, 1.85 for Bi and −1.82 for O. A line's dipole needn't follow from the mean Born charges, since their principal values run from 1.27 to 2.13 for Bi and from −2.76 to −1.32 for O. A flat surface's strongest phonon polariton, at which the permittivity is −1, lies at 562 cm⁻¹.", "The remaining notes are on the crystal's structure and ground state.", "Learned potentials relaxed some other structures of this formula and put them higher, and DFT didn't calculate them, so one may still be lower.", "Without spin–orbit coupling, a wide gap in r²SCAN of an oxide of Bi is typically within about 10% of the measured edge of absorption."]}, "run_times": {"this_property": ["r²SCAN DFPT Γ-point phonons, permittivity and Born charges with their ground state (28 atoms, 3×3×3 k-mesh, further k-points of its own for the field's response): 84 s on 16 vCPUs (AMD EPYC)."]}}